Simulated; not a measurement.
{"formula": "Fe(NH3)2PO4", "space_group": "Pnma", "property": "magnetic ground state among collinear orders", "method": {"name": "r²SCAN+U (U = 2.5 eV on Fe)", "program": "dft", "known_error": "On oxides and halides with a U in our tests, it told rightly whether a magnet has a net moment or is an antiferromagnet in 158 of 184, missed measured ordered moments by 0.3 μB on average, and gave an order to 10 of 11 that really have none. Its competing phases and elements may have used one too. Put on one zero, their energies agreed within 0.13 meV per atom in nine of ten, but about one magnetic run in fifty ended in another state."}, "notes": ["The moments are spins alone, and a site's is that within a sphere whose radius is about 0.4 of its atom's shortest bond.", "A label such as O1 counts that element's sites, in the structure's order.", "In our tests on oxides, the gap in r²SCAN with a U missed measured ones by 0.5 eV on average, and was about as often too wide as too narrow."], "caution": "Some of these results are doubtful; see the notes after them.", "values": {"magnetic_order": "antiferromagnetic", "kind_of_order_is_decided_in_this_method": true, "net_moment_μB_per_formula_unit": 0.0, "site_moments_μB": {"Fe": [4.02, -4.02], "O1": [0.07, -0.07], "O2": [0.07, -0.07], "O3": [0.07, -0.07], "N2": [0.03, -0.03]}, "list_of_orders": [{"order": "the ground state's order (spins opposed in half of the Fe–Fe pairs at 4.73 Å, all at 5.65 Å and all at 7.26 Å)", "energy_meV_per_magnetic_atom": -16.2}, {"order": "spins opposed in half of the Fe–Fe pairs at 4.73 Å, all at 5.65 Å and none at 7.26 Å", "energy_meV_per_magnetic_atom": -14.9}, {"order": "spins opposed in half of the Fe–Fe pairs at 4.73 Å, half at 5.65 Å and half at 7.26 Å", "energy_meV_per_magnetic_atom": -14.6}, {"order": "spins opposed in half of the Fe–Fe pairs at 4.73 Å, none at 5.65 Å and all at 7.26 Å", "energy_meV_per_magnetic_atom": -14.4}, {"order": "spins opposed in all of the Fe–Fe pairs at 4.73 Å, none at 5.65 Å and none at 7.26 Å", "energy_meV_per_magnetic_atom": -3.9}, {"order": "parallel spins", "energy_meV_per_magnetic_atom": 0}]}, "structure": {"cell": {"a": 10.237, "b": 6.389, "c": 7.533}, "sites": [["Fe", "4c", 0.1561, 0.25, 0.0917], ["P", "4c", 0.3395, 0.25, 0.4597], ["O", "4c", 0.2173, 0.25, 0.3414], ["O", "4c", 0.4638, 0.25, 0.3425], ["O", "8d", 0.1619, 0.5592, 0.0842], ["N", "4c", 0.0993, 0.25, 0.814], ["N", "4c", 0.3517, 0.25, 0.9853], ["H", "4c", 0.1763, 0.25, 0.729], ["H", "4c", 0.4172, 0.25, 0.0875], ["H", "8d", 0.0437, 0.1211, 0.7908], ["H", "8d", 0.1353, 0.6212, 0.4081]], "relaxed_in": "r²SCAN+U (U = 2.5 eV on Fe)", "starting_structure": "a calculated one from the Materials Project"}, "ground_state": {"method": "r²SCAN+U", "program": "dft", "energy_above_hull_meV_per_atom": 0}, "notes_on_the_results": {"notes": ["By their coarse meshes of k-points, the list's energies can be several meV off.", "Spins are opposed in half of the Fe–Fe pairs at 4.73 Å and in half at 5.30 Å.", "This is the lowest state found from 13 collinear starts. The list's distances and energies, per Fe, are from rougher runs with fewer k-points, on the structure relaxed from parallel spins. With the full k-points, and relaxed only where that promised a gain, this state lies 16.2 meV per Fe below parallel spins. Relaxing this order promised next to no gain, so its structure is the one to which the parallel start relaxed. The list leaves out further states, from −13.0 up."]}}